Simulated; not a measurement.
{"film": "amorphous In–Zn oxide (In:Zn = 1:3)", "defect": "one added F", "series": "Added F atoms in amorphous In–Zn oxide (In:Zn = 1:3), from site to site", "method": "Plane-wave PAW DFT in our DFT code, at the one k-point (¼, ¼, ¼) and at the film's own fixed lattice. r²SCAN found the structures, with the middle of a smooth cutoff at 330 eV in the searches and then at 540 eV. HSE06, DD-PBE0 and HISS are single points at those structures, at 510 eV. DD-PBE0 has 1/ε∞ = 0.252 of exact exchange, by the film's calculated ε∞, and HISS is a double range-separated hybrid. An even number of electrons was relaxed without spin, and then tested for a lower magnetic state in r²SCAN, but not in the hybrids. \"HSE06, relaxed\" is no single point, but has each structure converged again in HSE06. At each charge DFT relaxed starting structures about the site. Where a first round of those gave a form of the wanted sort, with an even number of electrons, a learned potential proposed more. The lowest form of that sort was taken, which needn't be the lowest in the cell. Where hops were searched, it then settled, step by step, into any lower minimum that it reaches with its charge kept, either over less than 0.2 eV or, if that minimum is no hop away, by a way no higher than its lowest hop. The film wasn't annealed about it. Only the ion F⁻ was searched, between the film's atoms or in the place of an O that it pushes out. The first starts lay within about 3.5 Å of the chosen O, and were followed wherever they relaxed to. A formation energy has the Fermi level at the same method's conduction edge, counts F from ½F₂ at rest, and has Kumagai and Oba's correction for a charge's images. The edges are from a 2×2×2 mesh through Γ. Electrons that spread over more than a quarter of the atoms are the band's, and give no value. Atoms' charges and spins, lengths and harmonic wavenumbers are r²SCAN's, the last with all but the defect's own atoms held. A free energy adds the ideal gases, those atoms' modes and an O₂'s spin states, less the chosen O's three modes for each O of the film that those atoms include or replace, and no other change in the film's vibrations or edges. To see whether the glass itself had relaxed, each of r²SCAN's forms was undone and relaxed, which can miss a gain. A form one hop away wasn't, and may include one. It's the end of a hop that was recorded, and others may end lower. In, Ga and Zn count as bonded to O, F or N within 2.65, 2.35 and 2.5 Å, and to Cl within 0.35 more. Two anions are bonded within 2.1 Å, or 2.3 with Cl. A metal's count of O leaves out an added O₂. Its bond to O is broken or made if it passes that length by 0.15 Å on both sides. Coordinates are in Å from the middle of the defect's anions, or from the O that has most of a lone hole, as are a form's distances to the chosen site and to other forms. The film's change leaves out any atom that is added or taken out, with its bonds.", "film's_making": "The film is modelled by 7 cubic, periodic and stoichiometric cells of 153 atoms, with no surface and no hydrogen of their own. A learned potential cooled each from a melt, at 30 K/ps from 1,900 to 700 K, at no pressure. Most compositions were cooled more slowly, but those like this one then tend to crystallise. 3 more of this film's cells were dropped for beginning to crystallise. r²SCAN relaxed the cells to zero pressure, though a cube keeps a shear stress of about 1 GPa, and aged them: it put a vacancy (neutral, and +2) or a proton at each O, or a hydride beside each metal atom, relaxed, undid that and relaxed again, and kept any form that was over 0.04 eV lower with no O–O or metal–metal bond. A wider search can still find lower ones. A sputtered or ALD film isn't made so, and its structure may differ.", "known_errors": "At 30 sites of ten such defects in three compositions, r²SCAN's search was repeated with up to twice the starts and other random shakes. Of their 55 forms, 51 kept their energy within 0.05 eV. The other four differed by 0.3 to 0.5 eV (20 to 35% of r²SCAN's mean gap), two each way, so a search can miss a lower form. In cells four times as large, relaxed again in r²SCAN at the lower cutoff and with no new search, 55 formation energies moved by 0.13 eV, and 39 levels by 0.12 (root mean squares; both about 9% of that gap). Those of charged added O, of two holes and of two trapped electrons moved by up to 0.5. At the same structures, 16 r²SCAN levels differed in VASP by 0.04 eV, and 47 formation energies by 0.08 (root mean squares; 3 and 6% of that gap).", "lab_check": "No energy or level of this defect in an amorphous film was compared with a measurement, so those and their trends with composition are unchecked. In crystals, the enthalpies of making ZnF₂ and GaF₃ from their metals' oxides and F₂, with O₂ given off, were compared with measured ones, at 298 K and with r²SCAN's harmonic modes. HSE06's were 2.5% off (0.05 eV for each F; a root mean square), within our bar of 0.2 eV, r²SCAN's and DD-PBE0's 3%, and HISS's 6%. HSE06's gap of amorphous InGaZnO₄ is 21% under measured ones, and DD-PBE0's and HISS's are 8 to 9% over.", "cell": {"atoms": "In18 Zn54 O81", "side_Å": 12.36, "film's_density_g/cm³": 6.03}, "site": "cell 4, site 120, an O that was chosen at random, apart from its cell's others", "cell's_gap_eV": {"r²SCAN": 1.01, "HSE06": 2.14, "DD-PBE0": 2.85, "HISS": 3.04, "HSE06, relaxed": 2.18}, "calculated_static_permittivity_in_the_correction": 13.3, "charges": [{"charge": "−1", "starting_structures": "45", "it_is": "a fluoride ion", "its_anions": [{"atom": "F", "its_metals_(and_how_many_O_each_has)": "Zn at 2.04 Å (4 O), In at 2.31 Å (6 O), Zn at 2.36 Å (5 O)", "Bader_charge_e": -0.81}], "from_the_chosen_site_Å": 6.04, "film's_change": {"furthest_move": "O by 0.25 Å", "bonds_made": "1 Zn–O"}, "atoms_within_3.5_Å_xyz": "F 0.00 0.00 0.00; Zn 0.59 -0.62 -1.86; In 0.82 -1.75 1.27; Zn -1.08 1.57 1.40; O 0.70 -2.40 -0.84; O -0.02 0.27 2.63; Zn 1.67 1.06 1.82; Zn -1.59 -2.16 -0.57; O -1.46 -0.94 -2.14; O 2.21 0.84 -1.55; O -2.16 1.84 -0.17; O -1.22 -2.18 1.41; O 2.56 -0.55 1.21; O 0.79 2.62 0.97; Zn -2.60 0.54 -1.62; Zn 1.77 2.55 -0.74; Zn -1.62 -0.85 2.88", "its_own_atoms'_wavenumbers_cm⁻¹": [335, 262, 196], "formation_energy_eV": {"r²SCAN": -2.93, "HSE06": -2.88, "DD-PBE0": -3.21, "HISS": -3.51, "HSE06, relaxed": -2.9}, "of_which_the_images'_correction_in_r²SCAN_eV": 0.1, "to_add_for_a_free_energy_eV": {"against": "1 bar of F₂", "100 °C": 0.32, "250 °C": 0.44}}], "note_on_the_runs": "A run of rough relaxations has up to four, with the time of all and the steps of the longest.", "run_times": ["rough r²SCAN relaxations of a search, in our DFT code, 13 runs (153 to 154 atoms): 55 to 912 s each on 4 vCPUs (AMD EPYC, Intel Xeon).", "relaxations with a learned potential, and not DFT (154 atoms): 6 s on one shared H100.", "r²SCAN relaxation and single point, in our DFT code (154 atoms): 603 s on 8 vCPUs (Intel Xeon).", "single points in HSE06, DD-PBE0, HISS, with the search for lower states, in our DFT code (154 atoms): 49 s on one H100.", "HSE06 relaxation and single point, in our DFT code (154 atoms): 32 s on one H100.", "r²SCAN force constants by finite differences, in our DFT code, 2 runs (153 to 154 atoms): 186 to 192 s each on 8 vCPUs (AMD EPYC).", "the molecule F₂ in each method, with its modes, in our DFT code (2 atoms): 129 s on 8 vCPUs (AMD EPYC).", "rough r²SCAN relaxations of a search, in our DFT code (153 atoms): 7 s on one H200.", "r²SCAN relaxation and single point, in our DFT code (153 atoms): 16 s on one H200.", "single points in HSE06, DD-PBE0, HISS, with the search for lower states, in our DFT code (153 atoms): 40 s on one H200.", "HSE06 relaxation and single point, in our DFT code (153 atoms): 24 s on one H200.", "single points in r²SCAN, HSE06, DD-PBE0, HISS, with the search for lower states, in our DFT code (153 atoms): 109 s on one H200.", "single points in HSE06, with the search for lower states, in our DFT code (153 atoms): 31 s on one H200."]}